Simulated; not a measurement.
{"formula": "PbBr3", "space_group": "C2/m", "property": "effective masses", "method": {"name": "r²SCAN+rVV10 without spin–orbit coupling or phonons, as the bare bands' conductivity masses, averaged over each edge's carriers at 300 K", "program": "The DFT code and BoltzTraP2 26.3.1", "known_error": "In our tests against HSE06 with spin–orbit coupling, r²SCAN's mean masses were 8% off for the electrons of 12 semiconductors and 13% off for the holes of nine, which were mostly too light."}, "notes": ["A carrier's mass is the harmonic mean over directions.", "The distance to the next band is the least at one k-point, among the states within 0.1 eV of the edge.", "Spin–orbit coupling on its heavy atoms can change the masses markedly.", "Coordinates of k are in the reciprocal axes of the conventional cell.", "The remaining notes are on the crystal's structure and ground state.", "The gap of a halide in r²SCAN+rVV10 is typically 25 to 35% too narrow, by our tests.", "With spin–orbit coupling a gap in r²SCAN+rVV10 is usually too narrow, so it needn't be nearer the real one than the gap without."], "caution": "Some of these results are doubtful; see the notes after them.", "values": {"electron_mass_mₑ": 1.9, "electron_masses_by_direction_mₑ": {"at 8° from [10−1]": 0.84, "along b": 2.8, "at 6° from [101]": 39}, "electron_density_of_states_mass_mₑ": 5.0, "effective_density_of_conduction_states_at_300_K_per_cm3": 2.8e+20, "conduction_bottom_at": "near k = (0.04, 0.37, −0.5)", "distance_to_the_next_conduction_band_eV": 1.67, "hole_mass_mₑ": 2.3, "hole_masses_by_direction_mₑ": {"at 16° from a": 1.2, "along b": 2.5, "at 16° from the normal to the ab plane": 9.8}, "hole_density_of_states_mass_mₑ": 6.5, "effective_density_of_valence_states_at_300_K_per_cm3": 4.2e+20, "valence_top_at": "near k = (0.02, 0.18, −0.44)", "distance_to_the_next_valence_band_eV": 0.0}, "structure": {"cell": {"a": 13.334, "b": 4.394, "c": 10.734, "beta": 116.72}, "sites": [["Pb", "4i", 0.2082, 0, 0.3025], ["Br", "4i", 0.0563, 0, 0.9362], ["Br", "4i", 0.173, 0, 0.7615], ["Br", "4i", 0.3909, 0, 0.5822]], "relaxed_in": "r²SCAN+rVV10", "starting_structure": "a calculated one from the Alexandria database"}, "ground_state": {"method": "r²SCAN+rVV10", "program": "dft", "energy_above_hull_meV_per_atom": 47, "magnetic_order": "none"}, "notes_on_the_results": {"notes": ["The valence band comes within 0.02 eV of its top at a point near k = (0.07, 0.18, −0.32) too.", "HSE06 puts the valence top near k = (0.2, 0.2, −0.2), so the holes' masses may differ from these.", "The remaining notes are on the crystal's structure and ground state.", "The crystal's relaxation began in space group P-1 with 8 atoms in the primitive cell, and ended within 0.03 Å of the higher symmetry of space group C2/m."]}, "run_times": {"this_property": ["r²SCAN+rVV10 single point with band energies, 5 runs (8 atoms, 40 k-points): from 8 s (bands at 274 k-points) to 14 s (bands at 320 k-points) on 16 vCPUs (Intel Xeon), summing to 54 s.", "r²SCAN+rVV10 single point with band energies (8 atoms, 40 k-points, bands at 2 k-points): 11 s on 4 vCPUs (Intel Xeon).", "BoltzTraP2, band interpolation and Boltzmann transport (8 atoms, 5 bands, 638 irreducible k-points): 7 s on 4 vCPUs (AMD EPYC).", "Together these used 16 vCPU-minutes."]}}